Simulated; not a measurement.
{"formula": "Ba2HgSb2", "space_group": "Cmc2_1", "property": "band gap", "method": {"name": "HSE06, without phonons or spin–orbit coupling, but for the values that name the coupling", "program": "dft", "known_error": "In our tests on 27 semiconductors to which it gave under 1 eV, HSE06 missed the measured gap by 0.2 eV on average."}, "notes": ["The change that spin–orbit coupling makes to the gap is from HSE06 made self-consistent with it.", "In our tests on 16 gaps under 4 eV, HSE06 with the coupling was 0.2 eV narrower than measured on average, and it can be 1 eV narrower in an ionic crystal.", "The remaining notes are on the crystal's structure and ground state.", "The ground state's two gaps alone don't show whether spin–orbit coupling has inverted the bands."], "caution": "Some of these results are doubtful; see the notes after them.", "structure": {"cell": {"a": 4.904, "b": 18.288, "c": 8.347}, "sites": [["Ba", "4a", 0, 0.0285, 0], ["Ba", "4a", 0, 0.207, 0.3305], ["Hg", "4a", 0, 0.4097, 0.1561], ["Sb", "4a", 0, 0.1685, 0.7349], ["Sb", "4a", 0, 0.4333, 0.7901]], "relaxed_in": "r²SCAN+rVV10", "starting_structure": "a calculated one, made by putting other elements into a structure from the Materials Project or the Crystallography Open Database and relaxing it with the learned potential PET-OMat"}, "values": {"band_gap_eV": 0.53, "gap_type": "direct", "valence_top_at": "Γ", "conduction_bottom_at": "Γ", "least_direct_gap_eV": 0.53, "band_gap_with_spin_orbit_eV": 0.37, "least_direct_gap_with_spin_orbit_eV": 0.37}, "ground_state": {"method": "r²SCAN+rVV10", "program": "dft", "energy_above_hull_meV_per_atom": 23, "band_gap_eV": 0.29, "band_gap_with_spin_orbit_eV": 0.18, "magnetic_order": "none"}, "notes_on_the_results": {"notes": ["In so narrow a gap the coupling may have inverted the bands, which this calculation doesn't check.", "The remaining notes are on the crystal's structure and ground state.", "The crystal lies 23 meV per atom above another structure of this formula, one built by analogy with a form of Ba₂HgBi₂, in space group Pbcm."]}, "run_times": {"this_property": ["HSE06 single point with band energies, 6 runs (10 atoms): from 15 s (12 k-points, bands at 2 k-points) to 46 s (48 k-points, bands at 4 k-points) on 16 vCPUs (Intel Xeon), summing to 3.0 min.", "HSE06+SOC single point (10 atoms, 36 k-points): 4.0 min on 16 vCPUs (Intel Xeon).", "HSE06+SOC single point with band energies, 2 runs (10 atoms, 36 k-points, bands at 5 k-points): 4.3 to 5.0 min each on 32 vCPUs (Intel Xeon).", "Together these used 6.8 vCPU-hours."]}}